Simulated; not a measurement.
{"formula": "Ba3LaInO6", "space_group": "R-3c", "property": "electric field gradients and quadrupole couplings", "method": {"name": "r²SCAN", "program": "dft", "known_error": "In our tests on 74 crystals, 83 quadrupole couplings of various elements lay typically 10% from the measured ones, and within 25% four times in five, though small ones can be far off."}, "notes": ["The gradients are for atoms at rest. Vzz is the tensor's principal value of largest size. A coupling is the size of eQVzz/h, for the isotope's tabulated quadrupole moment Q (Stone, IAEA, INDC(NDS)-0833, 2021).", "Spin–orbit coupling is left out, which can move the gradients at and beside In. In our tests it moved some heavy elements' by next to nothing, and Bi's in Bi₂Se₃ by over half.", "The remaining notes are on the crystal's structure and ground state.", "The gap in r²SCAN is typically 20 to 30% too narrow, by our tests."], "structure": {"cell": {"a": 10.523, "c": 12.231}, "sites": [["Ba", "18e", 0.3638, 0, 0.25], ["La", "6a", 0, 0, 0.25], ["In", "6b", 0, 0, 0], ["O", "36f", 0.0207, 0.1761, 0.3883]], "relaxed_in": "r²SCAN", "starting_structure": "a guess, made by putting other elements into another crystal's structure, and relaxing or resizing it with learned potentials"}, "values": {"sites": {"Ba": {"Vzz_1e21_V_per_m2": 8.41, "asymmetry": 0.28, "isotope": "137Ba", "quadrupole_coupling_size_MHz": 48.0, "highest_NQR_line_MHz": 24.3}, "La": {"Vzz_1e21_V_per_m2": -31.7, "asymmetry": 0.0, "isotope": "139La", "quadrupole_coupling_size_MHz": 158, "highest_NQR_line_MHz": 33.8}, "In": {"Vzz_1e21_V_per_m2": -3.04, "asymmetry": 0.0, "Vzz_axis": "along c", "isotope": "115In", "quadrupole_coupling_size_MHz": 56.7, "highest_NQR_line_MHz": 9.45}, "O": {"Vzz_1e21_V_per_m2": 3.89, "asymmetry": 0.44, "isotope": "17O", "quadrupole_coupling_size_MHz": 2.41, "highest_NQR_line_MHz": 0.698}}}, "ground_state": {"method": "r²SCAN", "program": "dft", "energy_above_hull_meV_per_atom": 0, "magnetic_order": "none"}, "notes_on_the_results": {"notes": ["By Löwdin's projections, In's p orbital along the axis of Vzz holds 0.45 electrons, and the two across it 0.43 each on average. These counts move charge from anions to cations, so they compare only between sites with like neighbours, and to about 0.03 electron. In our tests an imbalance of under 0.2 electron followed the gradient poorly."]}, "run_times": {"this_property": ["r²SCAN single point with electric field gradients (22 atoms, 108 k-points): 18 s on 4 vCPUs (AMD EPYC).", "r²SCAN single point (22 atoms, 108 k-points): 26 s on 4 vCPUs (AMD EPYC).", "Together these used 2.9 vCPU-minutes."]}}